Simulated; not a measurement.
{"formula": "CaFe3O5", "space_group": "Cmcm", "property": "surface energy and band edges", "of": {"face": "(0 0 1)", "termination": "half a plane of Fe, with O at 0.66 Å beneath it as cut"}, "method": {"name": "r²SCAN+U (U = 2.5 eV on Fe) on a slab, with HSE06 for the band edges that are marked so", "program": "dft", "known_error": "Magnets with a gap are untested, and on ten faces of other crystals ionisation energies were on average 0.8 eV too low in r²SCAN and 0.4 eV off in HSE06, and up to 1.7 and 1.1 too low. No slab in those tests had a U."}, "notes": ["The slab was started in the crystal's magnetic order, and no other was tried at the face.", "The moments are sizes, for each element's outermost atoms, however deep those lie. Each is within a sphere whose radius is about 0.4 of its atom's shortest bond, so a change in that bond at the face changes the value by that alone.", "The cut leaves half of one plane on each side, and a face that ends in a whole plane can have very different values.", "The cut breaks 32.6 Fe–O (1.97 to 2.26 Å) bonds per nm², for the two new faces together.", "The slab is bare and stoichiometric. A learned potential (PET-OMat) chose its cut and starting positions, from which r²SCAN+U relaxed it, with its middle held. A reconstruction may have been missed.", "The remaining notes are on the crystal's structure and ground state.", "In our tests on oxides, the gap in r²SCAN with a U missed measured ones by 0.5 eV on average, and was about as often too wide as too narrow.", "r²SCAN+U can choose the wrong magnetic order, or give one to a crystal that really has none."], "caution": "Some of these results are doubtful; see the notes after them.", "structure": {"cell": {"a": 3.032, "b": 10.109, "c": 12.585}, "sites": [["Ca", "4c", 0, 0.4784, 0.25], ["Fe", "4a", 0, 0, 0], ["Fe", "8f", 0, 0.2669, 0.6101], ["O", "4c", 0, 0.8074, 0.25], ["O", "8f", 0, 0.0969, 0.1357], ["O", "8f", 0, 0.3486, 0.0529]], "relaxed_in": "r²SCAN+U (U = 2.5 eV on Fe)", "starting_structure": "a measured one from the Crystallography Open Database", "slab": {"atoms": 72, "thickness_A": 25.2, "surface_cell": {"a": 5.28, "b": 6.06, "gamma": 73.4}}}, "values": {"surface_energy_J_per_m2": 1.45, "ionisation_energy_eV": 4.71, "electron_affinity_eV": 3.21, "ionisation_energy_hse06_eV": 4.77, "electron_affinity_hse06_eV": 2.85, "gap_at_face_eV": 1.51, "tensile_surface_stress_averaged_over_directions_N_per_m": 0.9, "outer_atoms_move_out_from_slab_middle_A": {"Fe": -0.31}, "moment_within_spheres_of_topmost_atoms_μB": {"Fe": 3.22}, "their_moment_within_spheres_in_the_crystal_μB": {"Fe": 3.34}}, "ground_state": {"method": "r²SCAN+U", "program": "dft", "energy_above_hull_meV_per_atom": 0, "magnetic_order": "antiferromagnetic"}, "notes_on_the_results": {"notes": ["In HSE06 the crystal and the slab may have their open shells in different states, so its band edges are less sure.", "In the slab's middle, the orbitals that have a U started from the crystal's own filling. Near its faces they went on from a thinner slab's, which had started from that too. The free atoms were slightly shaken. Some or all of the outer Fe ions ended in another filling than the crystal's. The outer ions' other fillings weren't searched, and one may lie lower.", "Another cut of this face gives 1.43 J/m², as the mean of its two sides.", "The remaining notes are on the crystal's structure and ground state.", "The lowest calculated mixture of competing phases rests on the fitted energy of Fe, with which that metal's compounds are usually off by 0.1 eV for each of its atoms, and seldom by over 0.3. Alloys and other metal-rich compounds of Fe are left out in r²SCAN+U, and one of them might lower the mixture.", "In its magnetic order, a distortion shifts atoms by up to 0.01 Å, which is averaged out in the structure that is given."]}, "run_times": {"this_property": ["The learned potential PET-OMat, first guess at the structure, which DFT may not use (36 atoms): 8 s on 4 vCPUs (Intel Xeon).", "The learned potential PET-OMat, screening and relaxations of candidate slabs, 5 runs: from 11 s (at most 96 atoms) to 9.6 min (at most 200 atoms, 11 faces) on 16 vCPUs (AMD EPYC), summing to 19 min.", "r²SCAN+U relaxation in a fixed cell, 9 runs (spin-polarised): from 34 s (36 atoms, 12 k-points, cell with vacuum, 6 steps) to 8.5 min (180 atoms, 6 k-points, cell with vacuum, 6 steps) on 16 vCPUs, summing to 28 min.", "r²SCAN+U relaxation in a fixed cell, 3 runs (3 k-points, spin-polarised, cell with vacuum): from 26 min to 48 min (both of those: 180 atoms, 8 steps) on 32 vCPUs (Intel Xeon), summing to 1.9 h.", "r²SCAN+U single point, 16 runs (spin-polarised): from 10 s (36 atoms, 6 k-points, cell with vacuum) to 9.3 min (180 atoms, 3 k-points, cell with vacuum) on 16 vCPUs, summing to 46 min.", "r²SCAN+U single point with band energies, 4 runs (spin-polarised): from 16 s (36 atoms, 18 k-points, bands at 1 k-point) to 15 min (180 atoms, 6 k-points, bands at 17 k-points, cell with vacuum) on 16 vCPUs, summing to 33 min.", "r²SCAN+U single point with band energies (288 atoms, 3 k-points, bands at 11 k-points, spin-polarised, cell with vacuum): 32 min on 32 vCPUs (Intel Xeon).", "HSE06 single point with band energies, 2 runs (36 atoms, 18 k-points, bands at 2 k-points, spin-polarised): 43 s to 1.9 min each on 16 vCPUs.", "PBEsol+U single point, 2 runs (36 atoms, 10 k-points, spin-polarised): 25 to 44 s each on 4 vCPUs (Intel Xeon).", "PBEsol+U search for the lowest filling of the orbitals (36 atoms, 10 k-points, spin-polarised, light settings): 3.9 min on 4 vCPUs (Intel Xeon).", "HSE06 single point (108 atoms, 2 k-points, spin-polarised, cell with vacuum): 3.4 h on 32 vCPUs (Intel Xeon).", "HSE06 single point, 2 runs (36 atoms, 6 k-points, spin-polarised, cell with vacuum): 28 to 58 min each on 16 vCPUs (Intel Xeon).", "HSE06 single point, with its SCF unconverged (36 atoms, 6 k-points, spin-polarised, cell with vacuum): 7.0 min on 16 vCPUs (Intel Xeon).", "Together these used 246 vCPU-hours.", "These runs were for 5 cuts of its faces together."]}}